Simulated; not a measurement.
{"formula": "TlGaCl4", "space_group": "P2_1/m", "property": "relaxed structure and formation energy", "method": {"name": "r²SCAN+rVV10", "program": "our DFT code"}, "notes": ["A learned potential took the relaxation's first steps, and DFT finished it. No distortion of lower symmetry was looked for, except any that an order of spins or orbitals brings, so the crystal may be unstable against one.", "The values with spin–orbit coupling rest on a further run, with no atom moved. All the others leave it out. In our tests on six compounds, our DFT code and VASP differed by 0.01 eV per atom on average in the coupling's effect on the formation energy.", "The hull is built from a list of measured and predicted phases of these elements, in the same method. Most of those were relaxed by a learned potential and then loosely by DFT, which in a few left the potential's cell as it was.", "Without spin–orbit coupling, which lowers free atoms of Tl, Pb, Bi and Po, the cohesive energy is too high.", "A label such as Cl1 counts that element's sites, in the structure's order.", "The formation energy is relative to hcp Tl, α-Ga and Cl₂ molecules.", "Without spin–orbit coupling, the gap in r²SCAN+rVV10 of a halide of Tl or Pb is typically about 10% too narrow.", "With spin–orbit coupling a gap in r²SCAN+rVV10 is usually too narrow, so it needn't be nearer the real one than the gap without."], "structure": {"cell": {"a": 6.271, "b": 9.35, "c": 6.314, "beta": 98.69}, "sites": [["Tl", "2e", 0.0822, 0.25, 0.2139], ["Ga", "2e", 0.5795, 0.25, 0.7169], ["Cl", "2e", 0.2338, 0.25, 0.7364], ["Cl", "2e", 0.6124, 0.25, 0.3776], ["Cl", "4f", 0.2629, 0.5636, 0.1203]], "relaxed_in": "r²SCAN+rVV10", "before_relaxation": {"source": "a calculated one from the Open Quantum Materials Database", "space_group": "P2_1/m", "cell": {"a": 6.38, "b": 9.904, "c": 6.454, "beta": 98.6}, "sites": [["Tl", "2e", 0.119, 0.25, 0.1905], ["Ga", "2e", 0.6102, 0.25, 0.6991], ["Cl", "2e", 0.2663, 0.25, 0.7112], ["Cl", "2e", 0.6488, 0.25, 0.3661], ["Cl", "4f", 0.2373, 0.5727, 0.1358]]}}, "values": {"formation_energy_eV_per_atom": -1.39, "energy_above_hull_meV_per_atom": 16, "cohesive_energy_eV_per_atom": 3.16, "band_gap_eV": 4.73, "gap_is_direct": false, "least_direct_gap_eV": 4.83, "density_g_per_cm3": 3.77, "volume_Å3_per_atom": 30.5, "magnetic_order": "none", "formation_energy_with_spin_orbit_eV_per_atom": -1.358, "band_gap_with_spin_orbit_eV": 4.43, "least_direct_gap_with_spin_orbit_eV": 4.5, "dimensions_of_bonding": 3, "is_polar": false, "nearest_neighbours_Å": {"Ga–Cl": 2.18, "Tl–Cl": 3.23}, "neighbours": {"Tl": "8 Cl at 3.23 to 3.33 Å", "Ga": "4 Cl (3 at 2.18 and 1 at 2.19 Å) [GaCl₄ tetrahedron]", "Cl1": "1 Ga at 2.19 Å and 2 Tl at 3.29 and 3.30 Å", "Cl2": "1 Ga at 2.18 Å and 2 Tl at 3.27 and 3.33 Å", "Cl3": "1 Ga at 2.18 Å and 2 Tl at 3.23 and 3.29 Å"}, "lowest_mixture_of_other_formulas": [{"formula": "Tl3GaCl6", "space_group": "Cmc2_1", "share_of_atoms": 0.556, "formation_energy_eV_per_atom": -1.285, "structure_is_from": "Alexandria"}, {"formula": "GaCl3", "space_group": "P2_1/c", "share_of_atoms": 0.444, "formation_energy_eV_per_atom": -1.366, "structure_is_by_analogy": true}], "energy_above_that_mixture_meV_per_atom": -69}, "notes_on_the_results": {"notes": ["Through its 8 Cl, Tl shares edges with 2 Tl and 2 Ga, and corners with 4 Tl and 4 Ga. Through its 4 Cl, Ga shares edges with 2 Tl, and corners with 4 Tl.", "The crystal lies 16 meV per atom above another structure of this formula, one from the Materials Project in space group Pnma. That structure has a formation energy of −1.405 eV per atom and 28.4 Å³ per atom, and is listed with 24 atoms in its primitive cell. On its own mesh of k-points, that structure's gap is 4.7 eV in r²SCAN+rVV10. The Materials Project or the COD lists a sample in that space group.", "The GaCl₃ in the mixture lies 5 meV per atom below a measured form, which is in space group C2/m (COD 8103997).", "No moments survive from a start with parallel spins.", "The band gap is indirect, from a point near k = (0.5, 0.25, −0.5) to a point near k = (0.16, 0.2, −0.44). The least direct gap lies at a point near k = (0.26, 0.27, −0.44). Here k is in the reciprocal axes of the conventional cell."], "on_the_method": {"known_error": "On compounds with a large volume per atom in our tests, it missed measured formation enthalpies by 0.06 eV per atom and volumes by 1.7% on average. Its competing phases and elements may have used any of our builds. Put on one zero, their energies agreed within 0.13 meV per atom in nine of ten, but about one magnetic run in fifty ended in another state."}}, "run_times": {"relaxation_and_ground_state": ["The learned potential PET-MAD, first guess at the structure, which DFT may not use (12 atoms): 7 s on 4 vCPUs (AMD EPYC).", "Our DFT code, r²SCAN+rVV10 single point, 2 runs (12 atoms): 8 s (20 k-points) and 28 s (36 k-points, spin-polarised) on 4 vCPUs (Intel Xeon).", "Our DFT code, r²SCAN+rVV10 relaxation, 2 runs (12 atoms): 8 s (100 k-points, 2 steps) and 19 s (36 k-points, 7 steps) on 16 vCPUs (Intel Xeon).", "Our DFT code, r²SCAN+rVV10 single point with band energies, 3 runs (12 atoms, 36 k-points): from 4 s (bands at 40 k-points) to 7 s (bands at 30 k-points) on 16 vCPUs, summing to 16 s.", "Our DFT code, r²SCAN+rVV10 single point with band energies (12 atoms, 36 k-points, bands at 15 k-points): 15 s on 4 vCPUs (Intel Xeon).", "Our DFT code, r²SCAN+rVV10+SOC single point with band energies, 2 runs (12 atoms, 20 k-points): 5 s (bands at 16 k-points) and 8 s (with a search for the band edges over many further k-points) on 16 vCPUs (AMD EPYC).", "Together these used 19 vCPU-minutes."]}}